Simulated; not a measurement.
{"formula": "TlCu(CO3)(OH)", "space_group": "P6_3/m", "property": "electric field gradients and quadrupole couplings", "method": {"name": "r²SCAN+U+rVV10 (U = 3 eV on Cu)", "program": "dft", "known_error": "In our tests on 74 crystals, none a known magnet or with a U, 83 quadrupole couplings lay typically 10% from the measured ones, but small ones can be far off, and in four salts with nearly degenerate d orbitals Fe's Mössbauer splittings were mostly 1.6 to 3 times too large."}, "notes": ["The gradients are for atoms at rest. Vzz is the tensor's principal value of largest size. A coupling is the size of eQVzz/h, for the isotope's tabulated quadrupole moment Q (Stone, IAEA, INDC(NDS)-0833, 2021). A site's number counts its element's sites in the structure's order.", "Spin–orbit coupling is left out, which can move the gradients at and beside Tl. In our tests it moved some heavy elements' by next to nothing, and Bi's in Bi₂Se₃ by over half.", "We haven't compared a gradient at Tl with measurement, so the known error doesn't cover it.", "The gradients are those of the magnetic state, whose order, uneven filling of the orbitals or slight distortion can give a site a gradient or an asymmetry that the structure's symmetry forbids. Where it makes a site's atoms differ, the largest is given. An NQR line leaves out the hyperfine field of that order, which would split it.", "Our tests had no ²H. Where water or a CH₃, NH₃ or NH₄ group turns, a measured coupling is an average, and can be far smaller.", "The remaining notes are on the crystal's structure and ground state.", "In our tests on ten oxides and oxychlorides of divalent Cu, the gap in r²SCAN with a U missed measured ones by 0.4 eV on average, and was from 1.0 too narrow to 0.4 too wide.", "r²SCAN+U+rVV10 can choose the wrong magnetic order, or give one to a crystal that really has none.", "Where Cu is beyond divalent, the gap and the moments can be false: r²SCAN with a U gave both to LaCuO₃, whose films are paramagnetic metals (Wang et al., arXiv:2504.07369, 2025)."], "caution": "Some of these results are doubtful; see the notes after them.", "structure": {"cell": {"a": 10.761, "c": 6.059}, "sites": [["Tl", "6h", 0.1318, 0.2791, 0.25], ["Cu", "6g", 0.5, 0, 0], ["H", "6h", 0.198, 0.6008, 0.25], ["C", "6h", 0.4304, 0.1973, 0.25], ["O", "6h", 0.1134, 0.5069, 0.25], ["O", "6h", 0.3928, 0.292, 0.25], ["O", "12i", 0.1481, 0.7006, 0.5643]], "relaxed_in": "r²SCAN+U+rVV10 (U = 3 eV on Cu)", "starting_structure": "a calculated one from the Materials Project"}, "values": {"sites": {"Tl": {"Vzz_1e21_V_per_m2": -13.5, "asymmetry": 0.02}, "Cu": {"Vzz_1e21_V_per_m2": -15.9, "asymmetry": 0.1, "Vzz_axis": "at 89° to its shortest bond (to O)", "isotope": "63Cu", "quadrupole_coupling_size_MHz": 84.8, "highest_NQR_line_MHz": 42.5}, "H": {"Vzz_1e21_V_per_m2": 4.43, "asymmetry": 0.01, "isotope": "2H", "quadrupole_coupling_size_MHz": 0.306, "highest_NQR_line_MHz": 0.23}, "C": {"Vzz_1e21_V_per_m2": 2.68, "asymmetry": 0.32}, "O1": {"Vzz_1e21_V_per_m2": 11.2, "asymmetry": 0.24, "isotope": "17O", "quadrupole_coupling_size_MHz": 6.94, "highest_NQR_line_MHz": 2.06}, "O2": {"Vzz_1e21_V_per_m2": -12.2, "asymmetry": 0.9, "isotope": "17O", "quadrupole_coupling_size_MHz": 7.58, "highest_NQR_line_MHz": 2.04}, "O3": {"Vzz_1e21_V_per_m2": 12.1, "asymmetry": 0.48, "isotope": "17O", "quadrupole_coupling_size_MHz": 7.51, "highest_NQR_line_MHz": 2.16}}}, "ground_state": {"method": "r²SCAN+U+rVV10", "program": "dft", "energy_above_hull_meV_per_atom": 6, "magnetic_order": "ferromagnetic", "kind_of_order_is_decided_in_this_method": false}, "notes_on_the_results": {"notes": ["Among the atoms of Cu, Vzz lies along 6 different directions.", "By Löwdin's projections, Cu's d orbitals hold 9.26 electrons, and dxy + dx²−y² − (dxz + dyz)/2 − dz² is −0.66, with z along the axis of Vzz. These counts move charge from anions to cations, so they compare only between sites with like neighbours, and to about 0.03 electron. A positive imbalance makes Vzz more positive, but uneven p orbitals, which aren't counted, often outweigh it.", "Where the asymmetry is near 1, Vzz's sign and axis say little.", "The remaining notes are on the crystal's structure and ground state.", "The magnetic order is undecided, since the lowest states are too close to rank with confidence.", "The electrons with a U may settle in several states, and this is the lowest that a search found in this cell."]}, "run_times": {"this_property": ["r²SCAN+U+rVV10 single point with electric field gradients (48 atoms, 96 k-points, spin-polarised): 74 s on 16 vCPUs (AMD EPYC).", "r²SCAN+U+rVV10 single point (48 atoms, 96 k-points, spin-polarised): 89 s on 16 vCPUs (AMD EPYC).", "Together these used 43 vCPU-minutes."]}}